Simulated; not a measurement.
{"formula": "W3Te2Se4", "space_group": "P-6m2", "property": "point defect", "of": {"defect": "F on Te's site"}, "method": {"name": "HSE06 supercell at one k-point, with the atoms held where r²SCAN+rVV10 left them after a search in PBEsol, and corrected for its size", "program": "VASP 6.6.1, with our DFT code for the band gap and the permittivities, and pydefect 0.10.1 for the correction"}, "notes": ["Charges from +1 to −1 were calculated, in a supercell of 81 atoms whose images lie 10.1 Å apart. There, at one mean-value k-point, away from Γ, VASP relaxed eleven defect structures with PBEsol, and then, with r²SCAN+rVV10, the best at each charge that the defect held. A relaxation stops, often at its first step in the second functional, once it is predicted to gain under 4 meV more in the first or 8 meV in the second, and that gain is counted. One that runs out of steps may have up to 50 meV left. The size correction (after Kumagai and Oba) uses a static permittivity of 6.0 to 16.1 by axis.", "Only the nearest neighbours are listed, so longer bonds may be left out.", "A shallow level's depth isn't the hybrid's own, since the model takes its mass and permittivity from the study in r²SCAN.", "The remaining notes are on the crystal's structure and ground state.", "Without spin–orbit coupling, a narrow gap in r²SCAN+rVV10 of a compound of Sb, Te, Hg or Tl can be too wide as well as too narrow.", "With spin–orbit coupling a gap in r²SCAN+rVV10 is usually too narrow, so it needn't be nearer the real one than the gap without."], "caution": "Some of these results are doubtful; see the notes after them.", "structure": {"cell": {"a": 3.373, "c": 20.91}, "sites": [["W", "1a", 0, 0, 0], ["W", "2h", "1/3", "2/3", 0.3295], ["Te", "2h", "1/3", "2/3", 0.0893], ["Se", "2g", 0, 0, 0.251], ["Se", "2g", 0, 0, 0.4079]], "relaxed_in": "r²SCAN+rVV10", "starting_structure": "a calculated one from the Alexandria database"}, "values": {"host_band_gap_eV": 1.09, "stable_charges": [1, 0], "transition_levels": [{"charges": "+1/0", "above_valence_band_eV": 1.04, "below_conduction_band_eV": 0.05, "kind": "shallow donor"}]}, "ground_state": {"method": "r²SCAN+rVV10", "program": "our DFT code", "energy_above_hull_meV_per_atom": 50, "magnetic_order": "none"}, "notes_on_the_results": {"notes": ["VASP then ran HSE06 on three of the defect's structures and on the perfect cell, with the atoms held. Those are the states that were stable in r²SCAN or might become so, and the hybrid hasn't tested any other charge. The valence-band top is the perfect cell's highest level, moved by r²SCAN's step from its k-point to the true top, and the gap of 1.1 eV is HSE06's by our DFT code. These values leave out spin–orbit coupling, which narrows the ground state's gap by 0.24 eV.", "As the Fermi level rises through the gap, the defect's charge goes from +1 to 0. (+1/0) is shallow: no deeper state of its electron was found, and a hydrogen-like model with a calculated band mass of 0.48 free-electron masses binds it by roughly 0.049 eV. No negative state was found to be stable in the gap (though the crossing (+1/−1) lies only 0.05 eV inside the conduction band).", "Counting from the valence-band top, the study from r²SCAN+rVV10's energies, in the same gap, has (+1/0) shallow, about 0.049 eV from the conduction-band bottom by a hydrogen-like model.", "At a charge of +1, it has 3 W at 2.22 Å, where Te had 3 W at 2.70 Å, and lies 0.7 Å off the site.", "At a charge of −1 the extra electrons spread widely from each of the search's usual starting structures that settled in PBEsol, whose conduction band lies too low. A DX centre isn't ruled out."], "on_the_method": {"known_error": "Twenty donors' levels were 0.13 eV from measured ones on average, but the eight deeper than 0.1 eV were 0.3 off and the worst 1.2."}}, "run_times": {"this_property": ["Our DFT code, r²SCAN single point, 2 runs (9 atoms): 12 s (98 k-points) and 16 s (242 k-points) on 4 vCPUs (AMD EPYC).", "Our DFT code, r²SCAN single point with band energies, 2 runs (9 atoms, 98 k-points): 12 s (bands at 6 k-points) and 16 s (bands at 39 k-points) on 4 vCPUs (AMD EPYC).", "Our DFT code, HSE06 single point with band energies (9 atoms, 128 k-points, bands at 3 k-points): 1.8 min on 16 vCPUs (AMD EPYC).", "Our DFT code, r²SCAN single point with band energies (9 atoms, 162 k-points, bands at 4 k-points): 12 s on 4 vCPUs (AMD EPYC).", "Our DFT code, r²SCAN DFPT Γ-point phonons, permittivity and Born charges with their ground state (9 atoms, 242 k-points, further k-points of its own for the field's response): 75 s on 16 vCPUs (AMD EPYC).", "pydefect, finite-size charge corrections, 16 runs: 2 to 4 s each on 4 vCPUs (AMD EPYC), summing to 48 s.", "Its runs, timed or not, include those on the perfect crystal, and the semilocal search for the defect's structures."]}}